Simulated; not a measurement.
{"formula": "MgCdSe2", "space_group": "Pmc2_1", "property": "spin–orbit splittings at the band edges", "method": {"name": "r²SCAN with spin–orbit coupling", "program": "dft", "known_error": "In our tests on 11 semiconductors with no atom heavier than tellurium, r²SCAN's split-off energies were typically 5% under the measured ones (in Carrier and Wei, arXiv:cond-mat/0403409), while its gaps are usually too narrow, and its spin splittings have had only one test against measurement (Sakano et al., arXiv:1205.3005)."}, "notes": ["The bands, and so the gap, were made self-consistent with spin–orbit coupling, with no atom moved.", "The remaining notes are on the crystal's structure and ground state.", "The gap in r²SCAN+rVV10 is typically 20 to 30% too narrow, by our tests."], "structure": {"cell": {"a": 4.265, "b": 7.364, "c": 6.928}, "sites": [["Mg", "2a", 0, 0.1665, 0], ["Cd", "2b", 0.5, 0.3317, 0.4983], ["Se", "2a", 0, 0.1594, 0.6297], ["Se", "2b", 0.5, 0.3269, 0.1157]], "relaxed_in": "r²SCAN+rVV10", "starting_structure": "a calculated one from the Alexandria database"}, "values": {"r²SCAN_gap_without_the_coupling_eV": 2.17, "r²SCAN_gap_with_the_coupling_eV": 2.07, "valence_top_at": "Γ", "conduction_bottom_at": "Γ", "valence_spin_splitting_meV": 0, "valence_spin_splitting_coefficient_α_eV_Å": 0.12, "conduction_spin_splitting_meV": 0, "conduction_spin_splitting_coefficient_α_eV_Å": "under 0.05"}, "ground_state": {"method": "r²SCAN+rVV10", "program": "dft", "energy_above_hull_meV_per_atom": 12, "magnetic_order": "none"}, "notes_on_the_results": {"notes": ["Without the coupling, the valence edge at Γ has three levels within 43 meV. With it, the second pair of levels there lies 28 meV lower than the first, and the third 379 meV lower. The closest fit to one threefold level has a split-off energy of 364 meV. That doesn't count as a value, since without the coupling another level lies 340 meV lower, and the coupling here may be strong enough to mingle the two.", "Without the coupling, the conduction edge isn't a threefold level that lies clear of the other bands, so it gets no split-off energy.", "Spins at the valence edge: the band's two branches lie within 1 meV of each other. Near Γ they part by 2αk, with a linear coefficient α of 0.12 eV Å along [1 0 0] and next to nothing across it. The spins keep mostly to one axis, along [0 1 0]. Their component along it makes up 98% of their squared length, with each direction of k weighted by its splitting squared. But the spin–orbit field that splits the branches keeps less to one axis than the spins do, since they follow it more fully along some axes than along others. The field's share, which is the largest α² over the sum of α² along α's three principal axes, is 94%, and counts as the overall share. Rashba's pattern makes up 65% of the spins' squared length, with the same weights.", "Spins at the conduction edge: the band's two branches lie within 1 meV of each other. Near Γ they have no splitting that is linear in k, or one with a coefficient under 0.05 eV Å. The fit gives about 0.043, which is too small to be resolved here."]}, "run_times": {"this_property": ["r²SCAN single point, 2 runs (8 atoms): 10 s (54 k-points) and 25 s (168 k-points) on 4 vCPUs (AMD EPYC).", "r²SCAN single point with band energies, 2 runs (8 atoms, 54 k-points): 15 s (bands at 4 k-points) and 29 s (bands at 68 k-points) on 4 vCPUs (AMD EPYC).", "r²SCAN+SOC single point with band energies (8 atoms, 54 k-points, with a search for the band edges over many further k-points): 39 s on 16 vCPUs (AMD EPYC).", "Together these used 16 vCPU-minutes."]}}